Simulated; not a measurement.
{"material": "La₀.₅Bi₀.₅ScO₃/BaZr₀.₅Ti₀.₅O₃ on PrScO₃(001)", "family": "junctions of perovskite oxides", "design": {"substrate": "PrScO3", "face": "001", "first": "La0.5Bi0.5ScO3", "second": "BaZr0.5Ti0.5O3"}, "junction": "La₀.₅Bi₀.₅ScO₃/BaZr₀.₅Ti₀.₅O₃ on PrScO₃(001)", "structure": "perovskite", "substrate": "PrScO₃", "face": "(001)", "method": {"program": "dft", "version": "0.2.0 for most permittivities and relaxations of superlattices", "settings": "PAW at 520 eV. Each layer is relaxed in r²SCAN as a strained bulk crystal. Its band edges are those of a dielectric-dependent hybrid, which is PBE0 with its share of exact exchange set once to the inverse of the layer's electronic permittivity in r²SCAN. r²SCAN adds the shifts from a finer k-mesh and from spin–orbit coupling. The potentials at the atoms of an r²SCAN superlattice line up the two layers, whose middles are held while the interfaces relax, and the barriers are the mean of its two interfaces'."}, "check_against_measurements": {"summary": "The barrier for holes was compared with five measured junctions (Schafranek et al., 2011; Treske et al., 2015; Baniecki et al., 2017; Kim et al., 2019; Hoffmann et al., 2026), which are too few for a verdict. Two of the five are photoemission values that their authors think 0.3 and 0.4 eV too small, and two more junctions were left out since laboratories disagree. Its mean error was 0.58 eV in a value, more than the measured values' mean size of 0.34 eV, and 0.43 eV in a change between two junctions, which beats predicting no change (0.73 eV) only through one of the five. Two barriers calculated as 1.1 eV were measured as 0.16 and 0.30 eV, and one calculated as −0.54 eV as 0.15 eV. HSE06, which hadn't been chosen beforehand, did better on the same five, with 0.37 eV in a value and 0.16 eV in a change. The barrier for electrons did worse than predicting no change, with a mean error of 1.2 eV on six junctions, whose values were derived from valence offsets and gaps, or from tunnelling fits that their authors call underestimates (Kim et al., 2017 and 2019; Cho et al., 2021). Alloys and the gaps are unchecked.", "properties": {"barrier for holes": {"bar": "missed, with too few cases, an error in a change of 0.43 eV, against a bar of 0.35 and 0.73 for predicting no change, and an error in a value of 0.58 eV, against a bar of 0.17", "least_change_taken_as_resolved": "0.75 eV"}}, "failed": {"barrier for electrons": "an error in a change of 0.83 eV, against a bar of 0.13 and 0.27 for predicting no change"}}, "warnings": "An alloy is one small ordered cell, the interfaces are undoped, and the atoms don't vibrate. Whether a layer could be grown, or would relax its strain, separate or take another structure, is untested. Each bulk layer keeps a centre of inversion, so a ferroelectric is calculated unpolarised. The superlattice's free planes can polarise. In five junctions with a titanate, barring their moves in the plane changed the r²SCAN line-up by up to 0.05 eV. Relaxed in the DFT code's r²SCAN, eleven alloys' lattice constants lay from 0.1% below to 0.8% above the interpolated ones, so an alloy's strains can be out by that much. Two B cations in equal amounts are in rock-salt order, whose gap may be far from a random alloy's. The layers share an AO plane at one interface and a BO₂ plane at the other, and the barriers are the mean of the two. Those planes leave no charge even where the cations' valences differ, so any electron gas is left out.", "definitions": "The barrier for electrons is the second layer's conduction edge less the first's, and that for holes is the first's valence edge less the second's. Of the four methods, the last is the result, and the only one that the check against measurements speaks of. The substrate only sets the lattice in the plane. Strain is positive under tension, against a lattice that in an alloy is interpolated linearly between calculated ones.", "barriers_from_the_first_layer_into_the_second_eV": {"r²SCAN": {"electrons": -1.389, "holes": 0.683}, "HSE06": {"electrons": -1.317, "holes": 0.946}, "dielectric-dependent hybrid": {"electrons": -1.311, "holes": 0.925}, "that hybrid with spin–orbit coupling": {"electrons": -0.66, "holes": 0.924}}, "calculated_alignment": "staggered (type II)", "layers": [{"material": "La₀.₅Bi₀.₅ScO₃", "is_an_ordered_model_of_an_alloy": true, "strains_along_the_cell_vectors_in_the_plane_percent": [-0.12, -0.12], "principal_strains_in_the_plane_percent": [-0.12, -0.12], "strain_along_the_growth_percent": 0.27, "mean_bonds_A": {"Sc–O": 2.113}, "mean_B_O_B_angles_degrees": {"in the plane": 146.1, "across the plane": 146.3}, "electronic_permittivity_r2scan": 5.33, "share_of_exact_exchange": 0.188, "orbitals_of_the_edges_r2scan": {"valence": {"O 2p": 0.801, "La 5d": 0.007, "La 4f": 0.01, "Bi 6s": 0.161, "Bi 6p": 0.013}, "conduction": {"O 2s": 0.057, "O 2p": 0.152, "Sc 3d": 0.211, "La 5d": 0.021, "La 4f": 0.03, "Bi 6p": 0.516}}, "gap_eV": {"r²SCAN": 3.519, "HSE06": 4.25, "dielectric-dependent hybrid": 4.504, "that hybrid with spin–orbit coupling": 3.84}, "structure_before_relaxing_A": {"symbols": ["O", "O", "O", "O", "O", "O", "O", "O", "O", "O", "O", "O", "Sc", "Sc", "Sc", "Sc", "La", "Bi", "La", "Bi"], "cell": [[5.708, 0.0, 0.0], [0.0, 5.708, 0.0], [0.0, 0.0, 8.087945]], "positions": [[1.2843, 1.5697, -0.202204], [4.1383, 1.2843, 0.202204], [1.5697, 4.4237, -0.202204], [4.4237, 4.1383, 0.202204], [0.285392, 0.0, 2.021986], [2.568608, 2.854, 2.021986], [1.2843, 1.5697, 4.246177], [4.1383, 1.2843, 3.841768], [1.5697, 4.4237, 4.246177], [4.4237, 4.1383, 3.841768], [-0.285392, 0.0, 6.065959], [3.139392, 2.854, 6.065959], [0.0, 0.0, 0.0], [2.854, 2.854, 0.0], [0.0, 0.0, 4.043973], [2.854, 2.854, 4.043973], [2.854, 0.0, 2.021986], [0.0, 2.854, 2.021986], [2.854, 0.0, 6.065959], [0.0, 2.854, 6.065959]]}, "structure_after_relaxing_A": {"symbols": ["O", "O", "O", "O", "O", "O", "O", "O", "O", "O", "O", "O", "Sc", "Sc", "Sc", "Sc", "La", "Bi", "La", "Bi"], "cell": [[5.708, 0.0, 0.0], [0.0, 5.708, 0.0], [0.0, 0.0, 8.103558]], "positions": [[1.133436, 1.725698, 7.603152], [3.946944, 1.106221, 0.34836], [1.761056, 4.601779, 7.755198], [4.574564, 3.982302, 0.500407], [0.541246, 0.192766, 2.02589], [2.216976, 2.999715, 2.02589], [1.133436, 1.725698, 4.552186], [3.946944, 1.106221, 3.703419], [1.761056, 4.601779, 4.400139], [4.574564, 3.982302, 3.551372], [5.166754, -0.192766, 6.077669], [3.491024, 2.708285, 6.077669], [0.0, -0.0, -0.0], [2.854, 2.854, -0.0], [0.0, -0.0, 4.051779], [2.854, 2.854, 4.051779], [2.886268, -0.228598, 2.02589], [-0.061438, 2.670063, 2.02589], [2.821732, 0.228598, 6.077669], [0.061438, 3.037937, 6.077669]]}}, {"material": "BaZr₀.₅Ti₀.₅O₃", "is_an_ordered_model_of_an_alloy": true, "strains_along_the_cell_vectors_in_the_plane_percent": [-1.55, -1.55], "principal_strains_in_the_plane_percent": [-1.55, -1.55], "strain_along_the_growth_percent": 0.85, "mean_bonds_A": {"Zr–O": 2.094, "Ti–O": 1.975}, "mean_B_O_B_angles_degrees": {"in the plane": 180.0, "across the plane": 180.0}, "electronic_permittivity_r2scan": 5.12, "share_of_exact_exchange": 0.195, "orbitals_of_the_edges_r2scan": {"valence": {"O 2p": 1.0}, "conduction": {"O 2p": 0.012, "Zr 4d": 0.322, "Ti 3d": 0.665}}, "gap_eV": {"r²SCAN": 2.814, "HSE06": 3.879, "dielectric-dependent hybrid": 4.118, "that hybrid with spin–orbit coupling": 4.104}, "structure_before_relaxing_A": {"symbols": ["O", "O", "O", "O", "O", "O", "O", "O", "O", "O", "O", "O", "Zr", "Ti", "Ti", "Zr", "Ba", "Ba", "Ba", "Ba"], "cell": [[5.708, 0.0, 0.0], [0.0, 5.708, 0.0], [0.0, 0.0, 8.276323]], "positions": [[1.2843, 1.5697, -0.206923], [4.1383, 1.2843, 0.206923], [1.5697, 4.4237, -0.206923], [4.4237, 4.1383, 0.206923], [0.285379, 0.0, 2.069081], [2.568621, 2.854, 2.069081], [1.2843, 1.5697, 4.345085], [4.1383, 1.2843, 3.931238], [1.5697, 4.4237, 4.345085], [4.4237, 4.1383, 3.931238], [-0.285379, 0.0, 6.207242], [3.139379, 2.854, 6.207242], [0.0, 0.0, 0.0], [2.854, 2.854, 0.0], [0.0, 0.0, 4.138162], [2.854, 2.854, 4.138162], [2.854, 0.0, 2.069081], [0.0, 2.854, 2.069081], [2.854, 0.0, 6.207242], [0.0, 2.854, 6.207242]]}, "structure_after_relaxing_A": {"symbols": ["O", "O", "O", "O", "O", "O", "O", "O", "O", "O", "O", "O", "Zr", "Ti", "Ti", "Zr", "Ba", "Ba", "Ba", "Ba"], "cell": [[5.708, 0.0, 0.0], [0.0, 5.708, 0.0], [-0.00133, 0.0, 8.268831]], "positions": [[1.469627, 1.47115, 8.268258], [4.236852, 1.470951, 0.000577], [1.469818, 4.237049, 8.268254], [4.237043, 4.23685, 0.000573], [0.000392, 8.9e-05, 2.122091], [2.852943, 2.854089, 2.012325], [1.382187, 1.383049, 4.134992], [4.324292, 1.38285, 4.133843], [1.382378, 4.32515, 4.134988], [4.324483, 4.324951, 4.133839], [5.706278, -8.9e-05, 6.14674], [2.853728, 2.853911, 6.256506], [-0.0, 0.0, -0.0], [2.854, 2.854, -0.0], [-0.000665, 0.0, 4.134416], [2.853335, 2.854, 4.134416], [2.853744, 4e-06, 2.067181], [-0.000409, 2.854004, 2.067234], [2.852926, -4e-06, 6.20165], [-0.00092, 2.853996, 6.201597]]}}], "superlattice": {"thicknesses_A": {"BaZr₀.₅Ti₀.₅O₃": 22.7, "La₀.₅Bi₀.₅ScO₃": 26.3}, "atoms_held": [1, 3, 6, 8, 11, 14, 17, 20, 23, 26, 29, 31, 34, 36, 39, 42, 45, 48, 51, 53, 56, 59, 63, 66, 70, 73, 76, 79, 82, 85, 89, 92, 95, 98, 102, 105, 108, 111, 115, 118], "structure_before_relaxing_A": {"symbols": ["O", "O", "O", "O", "O", "O", "O", "O", "O", "O", "O", "O", "O", "O", "O", "O", "O", "O", "O", "O", "O", "O", "O", "O", "O", "O", "O", "O", "O", "O", "O", "O", "O", "Zr", "Zr", "Zr", "Ti", "Ti", "Ti", "Ti", "Ti", "Zr", "Zr", "Zr", "Ba", "Ba", "Ba", "Ba", "Ba", "Ba", "Ba", "Ba", "Ba", "Ba", "Ba", "O", "O", "O", "O", "O", "O", "O", "O", "O", "O", "O", "O", "O", "O", "O", "O", "O", "O", "O", "O", "O", "O", "O", "O", "O", "O", "O", "O", "O", "O", "O", "O", "O", "O", "O", "O", "O", "O", "O", "Sc", "Sc", "Sc", "Sc", "Sc", "Sc", "Sc", "Sc", "Sc", "Sc", "Sc", "Sc", "Sc", "La", "La", "La", "Bi", "Bi", "Bi", "La", "La", "La", "La", "Bi", "Bi", "Bi"], "cell": [[5.708, 0.0, 0.0], [0.0, 5.708, 0.0], [-0.003658, 0.0, 49.075849]], "positions": [[1.467299, 1.47115, 49.075276], [1.469627, 1.47115, 8.268258], [1.468297, 1.47115, 16.537089], [4.235522, 1.470951, 8.269408], [4.234192, 1.470951, 16.538239], [1.46749, 4.237049, 49.075272], [1.469818, 4.237049, 8.268254], [1.468488, 4.237049, 16.537085], [4.235713, 4.23685, 8.269404], [4.234383, 4.23685, 16.538235], [0.000392, 8.9e-05, 2.122091], [5.707062, 8.9e-05, 10.390922], [5.705732, 8.9e-05, 18.659753], [2.852943, 2.854089, 2.012325], [2.851613, 2.854089, 10.281156], [2.850283, 2.854089, 18.549987], [1.382187, 1.383049, 4.134992], [1.380857, 1.383049, 12.403823], [1.379527, 1.383049, 20.672654], [4.324292, 1.38285, 4.133843], [4.322962, 1.38285, 12.402674], [4.321632, 1.38285, 20.671505], [1.382378, 4.32515, 4.134988], [1.381048, 4.32515, 12.403819], [1.379718, 4.32515, 20.67265], [4.324483, 4.324951, 4.133839], [4.323153, 4.324951, 12.40267], [4.321823, 4.324951, 20.671501], [5.706278, 5.707911, 6.14674], [5.704948, 5.707911, 14.415571], [2.853728, 2.853911, 6.256506], [2.852398, 2.853911, 14.525337], [2.851068, 2.853911, 22.794168], [-0.0, 0.0, -0.0], [5.70667, 0.0, 8.268831], [5.70534, 0.0, 16.537662], [2.85267, 2.854, 8.268831], [2.85134, 2.854, 16.537662], [5.707335, 0.0, 4.134416], [5.706005, 0.0, 12.403247], [5.704675, 0.0, 20.672078], [2.853335, 2.854, 4.134416], [2.852005, 2.854, 12.403247], [2.850675, 2.854, 20.672078], [2.853744, 4e-06, 2.067181], [2.852414, 4e-06, 10.336012], [2.851084, 4e-06, 18.604843], [5.707591, 2.854004, 2.067234], [5.706261, 2.854004, 10.336065], [5.704931, 2.854004, 18.604896], [2.852926, 5.707996, 6.20165], [2.851596, 5.707996, 14.470481], [5.70708, 2.853996, 6.201597], [5.70575, 2.853996, 14.470428], [5.70442, 2.853996, 22.739259], [1.129779, 1.725698, 24.264769], [1.129779, 1.725698, 32.368327], [1.129779, 1.725698, 40.471884], [3.943286, 1.106221, 25.113534], [3.943286, 1.106221, 33.217092], [3.943286, 1.106221, 41.32065], [3.946944, 1.106221, 0.34836], [1.757398, 4.601779, 24.416814], [1.757398, 4.601779, 32.520372], [1.757398, 4.601779, 40.62393], [4.570906, 3.982302, 25.265582], [4.570906, 3.982302, 33.36914], [4.570906, 3.982302, 41.472698], [4.574564, 3.982302, 0.500407], [0.537589, 0.192766, 26.791065], [0.537589, 0.192766, 34.894622], [0.537589, 0.192766, 42.99818], [2.213318, 2.999715, 26.791065], [2.213318, 2.999715, 34.894622], [2.213318, 2.999715, 42.99818], [1.129779, 1.725698, 29.31736], [1.129778, 1.725698, 37.420918], [1.129779, 1.725698, 45.524477], [3.943286, 1.106221, 28.468594], [3.943286, 1.106221, 36.572152], [3.943286, 1.106221, 44.67571], [1.757398, 4.601779, 29.165314], [1.757398, 4.601779, 37.268872], [1.757398, 4.601779, 45.37243], [4.570906, 3.982302, 28.316547], [4.570906, 3.982302, 36.420105], [4.570906, 3.982302, 44.523662], [5.163097, 5.515234, 22.739286], [5.163097, 5.515234, 30.842844], [5.163096, 5.515234, 38.946402], [5.163096, 5.515234, 47.04996], [3.487366, 2.708285, 30.842844], [3.487366, 2.708285, 38.946402], [3.487366, 2.708285, 47.04996], [5.704343, 0.0, 24.765175], [5.704342, 0.0, 32.868732], [5.704343, 0.0, 40.97229], [2.850342, 2.854, 24.765175], [2.850342, 2.854, 32.868732], [2.850342, 2.854, 40.97229], [2.854, 2.854, -0.0], [5.704343, 0.0, 28.816954], [5.704342, 0.0, 36.920512], [5.704342, 0.0, 45.024069], [2.850342, 2.854, 28.816954], [2.850342, 2.854, 36.920512], [2.850342, 2.854, 45.024069], [2.88261, 5.479402, 26.791065], [2.88261, 5.479402, 34.894622], [2.88261, 5.479402, 42.99818], [5.642905, 2.670063, 26.791065], [5.642905, 2.670063, 34.894622], [5.642905, 2.670063, 42.99818], [2.818074, 0.228598, 22.739286], [2.818074, 0.228598, 30.842844], [2.818074, 0.228598, 38.946402], [2.818074, 0.228598, 47.04996], [0.057781, 3.037937, 30.842844], [0.057781, 3.037937, 38.946402], [0.057781, 3.037937, 47.04996]]}, "structure_after_relaxing_A": {"symbols": ["O", "O", "O", "O", "O", "O", "O", "O", "O", "O", "O", "O", "O", "O", "O", "O", "O", "O", "O", "O", "O", "O", "O", "O", "O", "O", "O", "O", "O", "O", "O", "O", "O", "Zr", "Zr", "Zr", "Ti", "Ti", "Ti", "Ti", "Ti", "Zr", "Zr", "Zr", "Ba", "Ba", "Ba", "Ba", "Ba", "Ba", "Ba", "Ba", "Ba", "Ba", "Ba", "O", "O", "O", "O", "O", "O", "O", "O", "O", "O", "O", "O", "O", "O", "O", "O", "O", "O", "O", "O", "O", "O", "O", "O", "O", "O", "O", "O", "O", "O", "O", "O", "O", "O", "O", "O", "O", "O", "O", "Sc", "Sc", "Sc", "Sc", "Sc", "Sc", "Sc", "Sc", "Sc", "Sc", "Sc", "Sc", "Sc", "La", "La", "La", "Bi", "Bi", "Bi", "La", "La", "La", "La", "Bi", "Bi", "Bi"], "cell": [[5.708, 0.0, 0.0], [0.0, 5.708, 0.0], [-0.003658, 0.0, 49.075849]], "positions": [[1.174005, 1.683591, 48.677581], [1.469627, 1.47115, 8.268258], [1.468212, 1.472474, 16.510047], [4.235522, 1.470951, 8.269408], [4.234864, 1.476984, 16.564009], [1.718923, 4.592054, 48.763036], [1.469818, 4.237049, 8.268254], [1.466473, 4.236812, 16.507522], [4.235713, 4.23685, 8.269404], [4.231753, 4.237329, 16.562255], [0.090382, 0.007631, 2.113365], [5.707062, 8.9e-05, 10.390922], [5.786504, -0.0032, 18.655679], [2.755261, 2.86911, 2.077099], [2.851613, 2.854089, 10.281156], [2.768544, 2.857077, 18.543151], [1.403195, 1.346936, 4.194854], [1.380857, 1.383049, 12.403823], [1.412667, 1.358392, 20.836783], [4.342324, 1.386575, 4.129803], [4.322962, 1.38285, 12.402674], [4.323649, 1.385145, 20.551325], [1.354768, 4.297043, 4.199185], [1.381048, 4.32515, 12.403819], [1.430606, 4.382145, 20.851351], [4.313591, 4.333417, 4.126017], [4.323153, 4.324951, 12.40267], [4.323752, 4.329536, 20.565418], [5.687355, 5.705039, 6.154516], [5.704948, 5.707911, 14.415571], [2.864813, 2.852358, 6.278517], [2.852398, 2.853911, 14.525337], [3.085526, 2.714999, 22.699499], [-0.031137, 0.040852, -0.00036], [5.70667, 0.0, 8.268831], [5.704117, 0.003858, 16.550181], [2.85267, 2.854, 8.268831], [2.832988, 2.859679, 16.529011], [5.723181, -0.010674, 4.168118], [5.706005, 0.0, 12.403247], [5.652565, 0.02698, 20.723901], [2.851289, 2.84378, 4.150948], [2.852005, 2.854, 12.403247], [2.851302, 2.894464, 20.659228], [2.859822, -0.022471, 2.129805], [2.852414, 4e-06, 10.336012], [2.843073, 0.016012, 18.597842], [5.707521, 2.832781, 2.140557], [5.706261, 2.854004, 10.336065], [5.688756, 2.861516, 18.586563], [2.856243, 5.702306, 6.222181], [2.851596, 5.707996, 14.470481], [5.706295, 2.849371, 6.223273], [5.70575, 2.853996, 14.470428], [5.728531, 2.914354, 22.73577], [1.276721, 1.567135, 24.500309], [1.129779, 1.725698, 32.368327], [1.135684, 1.720191, 40.45114], [4.005436, 1.068708, 24.980161], [3.943286, 1.106221, 33.217092], [3.945386, 1.115351, 41.311159], [3.973225, 1.115332, 0.069301], [1.81039, 4.581257, 24.408077], [1.757398, 4.601779, 32.520372], [1.748703, 4.596907, 40.600337], [4.602938, 3.944058, 25.233326], [4.570906, 3.982302, 33.36914], [4.559099, 3.993604, 41.471718], [4.65743, 3.932511, 0.059687], [0.533053, 0.094248, 26.817339], [0.537589, 0.192766, 34.894622], [0.544391, 0.175267, 42.957684], [2.230114, 3.031293, 26.811204], [2.213318, 2.999715, 34.894622], [2.204593, 3.009455, 42.965553], [1.133205, 1.721801, 29.310635], [1.129778, 1.725698, 37.420918], [1.180688, 1.680152, 45.483566], [3.939938, 1.099047, 28.446255], [3.943286, 1.106221, 36.572152], [3.963753, 1.113677, 44.664134], [1.756099, 4.590196, 29.192134], [1.757398, 4.601779, 37.268872], [1.783184, 4.628164, 45.305149], [4.577856, 3.973192, 28.311392], [4.570906, 3.982302, 36.420105], [4.593257, 3.974883, 44.532429], [5.352246, 5.687337, 22.643156], [5.158853, 5.512136, 30.845416], [5.163096, 5.515234, 38.946402], [5.236158, 5.471082, 46.992025], [3.494863, 2.703892, 30.843923], [3.487366, 2.708285, 38.946402], [3.412629, 2.762314, 46.981167], [5.776095, -0.025748, 24.80479], [5.704342, 0.0, 32.868732], [5.705, 0.008208, 40.95463], [2.831864, 2.809033, 24.793926], [2.850342, 2.854, 32.868732], [2.842128, 2.856826, 40.957597], [2.87761, 2.894946, -0.032834], [5.707201, -0.005692, 28.824419], [5.704342, 0.0, 36.920512], [5.742346, 0.033149, 44.949926], [2.862219, 2.858886, 28.827074], [2.850342, 2.854, 36.920512], [2.792125, 2.851697, 44.977091], [2.897534, 5.495027, 26.753211], [2.88261, 5.479402, 34.894622], [2.888123, 5.48684, 42.984694], [5.672422, 2.691914, 26.798084], [5.642905, 2.670063, 34.894622], [5.618633, 2.6958, 42.991082], [2.846953, 0.170324, 22.771568], [2.818183, 0.228728, 30.846412], [2.818074, 0.228598, 38.946402], [2.79036, 0.25734, 46.981149], [0.068821, 3.040027, 30.843654], [0.057781, 3.037937, 38.946402], [-0.11552, 3.152139, 47.073417]]}}, "run_times": ["r²SCAN relaxation of a strained layer in the DFT code, 4 runs (20 atoms): 34 to 58 s each on 16 vCPUs (AMD EPYC, Intel Xeon).", "r²SCAN bands and permittivity of a strained layer in the DFT code, 2 runs (20 atoms): 101 to 156 s each on 16 vCPUs (Intel Xeon).", "r²SCAN, HSE06, dielectric-dependent hybrid and spin–orbit levels of a strained layer in the DFT code, 2 runs (20 atoms): 171 to 444 s each on 16 vCPUs (Intel Xeon).", "r²SCAN relaxation of the superlattice (120 atoms): 408 s on 16 vCPUs (Intel Xeon)."]}